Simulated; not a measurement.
{"formula": "BiScS3", "space_group": "R3c", "property": "Seebeck coefficient against doping and temperature", "of": {"carriers": "electrons"}, "method": {"name": "Boltzmann equation at a constant relaxation time, on r²SCAN's bands with spin–orbit coupling", "program": "The DFT code and BoltzTraP2 26.3.1", "known_error": "In our only tests with gaps over 1 eV in r²SCAN, on three oxides and TiCoSb, whose gaps reach 2.2 eV, it fell short of all 14 measured coefficients, typically by a third."}, "notes": ["BoltzTraP2 interpolated the bands from 190 k-points that symmetry leaves distinct, and misses further points near the edges by about 1 meV.", "Each mass is that of one parabolic band with as many electrons and the same conductivity or Seebeck coefficient. Those are of the electrons alone, and count the undoped crystal's own among them.", "The values without an axis are for grains of all orientations side by side.", "While one sign of carrier conducts, the coefficient depends on how the relaxation time changes with energy, and not on its length. The second set of values has scattering in proportion to the density of states, which in doped crystals missed measurements by more, nearly always falling short, and sometimes had the wrong sign.", "Doping only moves the Fermi level in the static crystal's bands, which is crude at 10²¹ per cm³. Phonon drag and polarons are left out, and whether the crystal can be so doped or so heated isn't calculated.", "The remaining notes are on the crystal's structure and ground state.", "Without spin–orbit coupling, the gap in r²SCAN of a compound of Pb, Bi or Po can be far wider than the real one, as it is in PbTe and Bi₂Te₃.", "With spin–orbit coupling a gap in r²SCAN is usually too narrow, so it needn't be nearer the real one than the gap without."], "caution": "Some of these results are doubtful; see the notes after them.", "structure": {"cell": {"a": 6.83, "c": 17.834}, "sites": [["Bi", "6a", 0, 0, 0], ["Sc", "6a", 0, 0, 0.1996], ["S", "18b", 0.0614, 0.3481, 0.2727]], "relaxed_in": "r²SCAN", "starting_structure": "a calculated one, made by putting other elements into a structure from the Materials Project or the Crystallography Open Database and relaxing it with the learned potential PET-OMat"}, "values": {"net_doping_per_cm3": [1e+18, 1e+19, 1e+20, 1e+21], "seebeck_coefficient_microvolt_per_K": {"300 K": [-532, -334, -144, -54], "600 K": [-619, -421, -230, -79], "900 K": [-626, -473, -278, -101]}, "seebeck_coefficient_with_scattering_by_density_of_states_microvolt_per_K": {"300 K": [-508, -310, -116, -8], "600 K": [-569, -371, -174, -23], "900 K": [-590, -415, -219, -47]}, "seebeck_coefficient_by_axis_microvolt_per_K": {"a": {"300 K": [-534, -336, -148, -61], "600 K": [-628, -430, -239, -86], "900 K": [-620, -483, -288, -108]}, "c": {"300 K": [-530, -332, -141, -45], "600 K": [-611, -413, -220, -70], "900 K": [-632, -463, -268, -92]}}, "conductivity_over_relaxation_time_1e18_per_ohm_m_s": {"300 K": [0.026, 0.26, 2.4, 17], "600 K": [0.022, 0.22, 2.1, 15], "900 K": [0.019, 0.18, 1.7, 13]}, "conductivity_over_relaxation_time_by_axis_1e18_per_ohm_m_s": {"a": {"300 K": [0.018, 0.18, 1.7, 14], "600 K": [0.016, 0.16, 1.5, 12], "900 K": [0.014, 0.13, 1.3, 11]}, "c": {"300 K": [0.042, 0.42, 3.9, 24], "600 K": [0.034, 0.34, 3.2, 21], "900 K": [0.028, 0.27, 2.5, 18]}}, "undoped_seebeck_coefficient_microvolt_per_K": {"600 K": 108, "900 K": 133}, "undoped_seebeck_coefficient_with_scattering_by_density_of_states_microvolt_per_K": {"600 K": -299, "900 K": -117}, "undoped_seebeck_coefficient_by_axis_microvolt_per_K": {"a": {"600 K": 301, "900 K": 262}, "c": {"600 K": -159, "900 K": -66}}, "undoped_conductivity_over_relaxation_time_1e18_per_ohm_m_s": {"600 K": 7e-05, "900 K": 0.0059}, "undoped_conductivity_over_relaxation_time_by_axis_1e18_per_ohm_m_s": {"a": {"600 K": 6.1e-05, "900 K": 0.0054}, "c": {"600 K": 8.8e-05, "900 K": 0.007}}, "undoped_carriers_of_each_sign_per_cm3": {"600 K": 1500000000000000.0, "900 K": 1.4e+17}, "fermi_level_above_the_conduction_band_bottom_eV": {"300 K": [-0.11, -0.05, 0.03, 0.21], "600 K": [-0.26, -0.14, -0.01, 0.19], "900 K": [-0.44, -0.26, -0.08, 0.16]}, "conductivity_mass_in_electron_masses": {"300 K": [1.1, 1.1, 1.2, 1.6], "600 K": [1.3, 1.3, 1.4, 1.8], "900 K": [1.6, 1.6, 1.6, 2.2]}, "seebeck_mass_in_electron_masses": {"300 K": [1.3, 1.3, 1.2, 1.8], "600 K": [1.3, 1.3, 1.3, 1.4], "900 K": [1.3, 1.3, 1.3, 1.2]}, "highest_power_factor_over_relaxation_time_1e10_W_per_m_K2_s": {"300 K": 5.4, "600 K": 13, "900 K": 18}, "doping_at_that_power_factor_per_cm3": {"300 K": 8e+20, "600 K": 3e+20, "900 K": 4e+20}, "seebeck_coefficient_at_that_power_factor_microvolt_per_K": {"300 K": -60, "600 K": -142, "900 K": -172}, "with_a_coefficient_of_at_least_100_microvolt_per_K": {"highest_power_factor_over_relaxation_time_1e10_W_per_m_K2_s": {"300 K": 5.1}, "doping_at_that_power_factor_per_cm3": {"300 K": 8e+19}, "seebeck_coefficient_at_that_power_factor_microvolt_per_K": {"300 K": -165}}, "gap_of_these_bands_eV": 1.23}, "ground_state": {"method": "r²SCAN", "program": "dft", "energy_above_hull_meV_per_atom": 38, "magnetic_order": "none"}, "notes_on_the_results": {"notes": ["The undoped crystal's own electrons and holes change the coefficient by 10 μV/K or more up to 10¹⁸ per cm³ at 900 K, and the second set's often at heavier doping and lower temperature too. Those values hang on the gap, and on giving electrons and holes the same relaxation time. r²SCAN usually makes a gap too narrow. HSE06 gives these bands a gap of 1.61 eV.", "The bands have a gap of 1.23 eV, against a gap of 1.89 eV without spin–orbit coupling.", "Within 0.3 eV of their bottom, the conduction bands have minima at a point near k = (0.11, 0.07, 0) (one valley, in one spin–orbit branch). Here k is in the reciprocal axes of the conventional cell. Valleys with a barrier of under 15 meV between them count as one. Where the coupling parts the spins, a valley that is named for a point may lie beside it.", "The undoped values hang on the gap, and the coefficient above all on the assumption that electrons and holes have the same relaxation time. At 600 and 900 K the two sets disagree even in its sign, so the bands alone don't settle it. At 600 K they hold only for a perfect crystal, since a real one's defects can outnumber so few carriers. At 600 K the coefficient can be tens of μV/K off, since the sums count no state over 18 kT from the Fermi level. At 300 K the gap is too wide for the sums to give them.", "The highest power factor is sought among the dopings of 10¹⁷ to 10²¹ per cm³ that give the coefficient the carriers' own sign, and leave the Fermi level within 0.5 eV of the gap. At 300 K its coefficient is under 100 μV/K in size, so the carriers' own conduction of heat would leave a poor thermoelectric."]}, "run_times": {"this_property": ["r²SCAN+SOC single point with band energies, 3 runs (10 atoms, 50 k-points): from 35 s (bands at 28 k-points) to 92 s (bands at 116 k-points) on 16 vCPUs (Intel Xeon), summing to 3.0 min.", "BoltzTraP2, band interpolation and Boltzmann transport (10 atoms, 18 bands, 190 irreducible k-points): 10 s on 4 vCPUs (AMD EPYC).", "BoltzTraP2, band interpolation and search for valleys (10 atoms, 18 bands, 190 irreducible k-points): 4 s on 4 vCPUs (AMD EPYC).", "Together these used 48 vCPU-minutes."]}}